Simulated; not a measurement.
{"formula": "LaCoTeO6", "space_group": "P312", "property": "band gap under pressure", "method": {"name": "r²SCAN+U (U = 2.3 eV on Co), from cells of slightly less and more volume with the shape and atoms relaxed, at 0 K", "program": "dft", "known_error": "In our tests of r²SCAN on nine mostly stiff crystals without moments, the gap's dE/d ln V was on average 1.0 eV from the measured one and its dE/dP 7 meV per GPa, though a soft crystal's error per GPa can be many times that."}, "notes": ["The slopes leave out spin–orbit coupling, which can change them.", "The remaining notes are on the crystal's structure and ground state.", "In a compound of low-spin Fe, Co or Ni without moments, the gap in r²SCAN+U can be too wide as well as too narrow."], "caution": "Some of these results are doubtful; see the notes after them.", "structure": {"cell": {"a": 5.055, "c": 5.265}, "sites": [["La", "1a", 0, 0, 0], ["Co", "1d", "1/3", "2/3", 0.5], ["Te", "1f", "2/3", "1/3", 0.5], ["O", "6l", 0.0017, 0.3734, 0.7042]], "relaxed_in": "r²SCAN+U (U = 2.3 eV on Co)", "starting_structure": "a calculated one from the Alexandria database"}, "values": {"gap_slope_with_pressure_meV_per_GPa": null, "gap_slope_with_log_volume_eV": null, "least_direct_gap_slope_with_log_volume_eV": -2.8, "hydrostatic_bulk_modulus_GPa": 153}, "ground_state": {"method": "r²SCAN+U", "program": "dft", "energy_above_hull_meV_per_atom": 0, "band_gap_eV": 3.12, "band_gap_with_spin_orbit_eV": 3.08, "magnetic_order": "none"}, "notes_on_the_results": {"notes": ["With 2% less and more volume (steps of 0.02 in ln V), and the shape and atoms relaxed, the pressure changes by +3.20 and −2.93 GPa, which is a bulk modulus of 153 GPa. Each 1% of volume changes a by 0.26% and c by 0.47%.", "The r²SCAN+U gap changes by +46 meV when squeezed and by −56 meV when stretched. Those make no single slope. The squeezed side alone gives a dE/d ln V of −2.31 eV and the stretched side −2.78, and neither counts as a result.", "The least direct gap changes by +56 meV when squeezed and by −56 meV when stretched, so its dE/d ln V is −2.80 eV and its dE/dP is 18.3 meV per GPa."]}, "run_times": {"this_property": ["r²SCAN+U relaxation in a fixed cell, 5 runs (9 atoms, 448 k-points): from 10 s (1 step) to 13 s (2 steps) on 16 vCPUs (AMD EPYC), summing to 56 s.", "r²SCAN+U single point with band energies, 3 runs (9 atoms, 448 k-points): from 23 s (bands at 38 k-points) to 27 s (bands at 37 k-points) on 4 vCPUs (AMD EPYC), summing to 76 s.", "Together these used 20 vCPU-minutes."]}}